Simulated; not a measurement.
{"formula": "FeCo3", "space_group": "P-1", "property": "relaxed structure and formation energy", "method": {"name": "r²SCAN", "program": "dft", "known_error": "On magnetic metals in our tests, it missed measured formation enthalpies by 0.08 eV per atom and volumes by 2% on average. Its competing phases and elements may have used any of our builds. Put on one zero, their energies agreed within 0.13 meV per atom in nine of ten, but about one magnetic run in fifty ended in another state."}, "notes": ["A learned potential took the relaxation's first steps, and DFT finished it. No distortion of lower symmetry was looked for, except any that an order of spins or orbitals brings, so the crystal may be unstable against one.", "The hull is built from a list of measured and predicted phases of these elements, in the same method. Most of those were relaxed by a learned potential and then loosely by DFT, which in a few left the potential's cell as it was.", "In our tests the cohesive energies of 22 transition metals missed by 0.4 eV per atom on average, and a compound carries its elements' errors in proportion.", "The states at the Fermi level are averaged over about 0.1 eV.", "A label such as Co1 counts that element's sites, in the structure's order.", "The formation energy is relative to ferromagnetic bcc Fe and ferromagnetic fcc Co (lower in r²SCAN than its usual form).", "r²SCAN puts the magnetic metals Cr, Fe and Co too low in energy beside many of their compounds, so one that has been made can seem unstable, most of all where that element is among its competing phases. In our tests, the formation energies of CoSb, Co₂P, Zr₂Co, HfCo₂, FeGe, FeSi and Cr₃Si lay about 0.1 to 0.2 eV per atom above measured ones, but those of Pt's alloys with Cr or Fe (CrPt₃, FePt, FePt₃ and Fe₃Pt) lay about as far below.", "r²SCAN can give a metal moments that are too large, or that the real one lacks, and can choose the wrong order."], "values": {"formation_energy_eV_per_atom": -0.088, "energy_above_hull_meV_per_atom": 22, "cohesive_energy_eV_per_atom": 4.8, "band_gap_eV": 0.0, "states_at_fermi_level_per_eV_per_atom": 0.75, "unenhanced_sommerfeld_coefficient_mJ_per_K2_per_mol_of_atoms": 1.76, "density_g_per_cm3": 8.64, "volume_Å3_per_atom": 11.18, "magnetic_order": "ferromagnetic", "kind_of_order_is_decided_in_this_method": true, "net_moment_μB_per_formula_unit": 8.59, "dimensions_of_bonding": 3, "is_polar": false, "nearest_neighbours_Å": {"Fe–Co": 2.42, "Co–Co": 2.43}, "neighbours": {"Fe": "12 Co (7 at 2.42 to 2.45 and 5 at 2.82 to 2.83 Å) and 2 Fe at 2.47 and 2.81 Å", "Co1": "10 Co (5 at 2.43 to 2.45 and 5 at 2.81 to 2.82 Å) and 4 Fe (3 at 2.44 and 1 at 2.83 Å)", "Co2": "4 Fe (2 at 2.42 to 2.45 and 2 at 2.82 to 2.83 Å) and 10 Co (6 at 2.43 to 2.45 and 4 at 2.81 to 2.82 Å)", "Co3": "4 Fe (2 at 2.43 and 2 at 2.82 Å) and 10 Co (6 at 2.43 to 2.46 and 4 at 2.81 to 2.82 Å)"}, "lowest_mixture_of_other_formulas": [{"formula": "Fe3Co4", "space_group": "I4/mmm", "share_of_atoms": 0.583, "formation_energy_eV_per_atom": -0.189, "structure_is_from": "Alexandria"}, {"formula": "Co", "share_of_atoms": 0.417}], "energy_above_that_mixture_meV_per_atom": 22}, "structure": {"cell": {"a": 4.669, "b": 4.673, "c": 4.674, "alpha": 117.03, "beta": 95.06, "gamma": 95.4}, "sites": [["Fe", "2i", 0.1276, 0.3115, 0.0639], ["Co", "2i", 0.1263, 0.8129, 0.5628], ["Co", "2i", 0.3743, 0.9406, 0.1884], ["Co", "2i", 0.3746, 0.4369, 0.6892]], "relaxed_in": "r²SCAN", "before_relaxation": {"source": "a calculated one from the Alexandria database", "space_group": "P-1", "cell": {"a": 4.675, "b": 4.676, "c": 4.695, "alpha": 116.97, "beta": 94.85, "gamma": 95.69}, "sites": [["Fe", "2i", 0.1254, 0.317, 0.0646], ["Co", "2i", 0.127, 0.8129, 0.5675], ["Co", "2i", 0.3677, 0.9492, 0.1885], ["Co", "2i", 0.3807, 0.4353, 0.6948]]}}, "notes_on_the_results": {"notes": ["Another structure of this formula, one from the Materials Project in space group Pm-3m, lies 74 meV per atom above the crystal."]}, "run_times": {"relaxation_and_ground_state": ["The learned potential PET-OMat, first guess at the structure, which DFT may not use (8 atoms): 12 s on 4 vCPUs (AMD EPYC).", "r²SCAN single point (8 atoms, 120 k-points, spin-polarised): 14 s on 4 vCPUs (AMD EPYC).", "r²SCAN single point, 49 runs: from 7 s (8 atoms, 560 k-points, light settings) to 50 s (16 atoms, 540 k-points, spin-polarised) on 16 vCPUs, summing to 19 min.", "r²SCAN relaxation, 5 runs (spin-polarised): from 26 s (8 atoms, 448 k-points, 5 steps) to 95 s (8 atoms, 1,080 k-points, 4 steps) on 16 vCPUs, summing to 4.5 min.", "r²SCAN single point with band energies, 3 runs (8 atoms, 1,080 k-points, spin-polarised): from 40 s to 42 s (both of those: bands at 453 k-points) on 16 vCPUs (AMD EPYC), summing to 2.0 min.", "Together these used 6.8 vCPU-hours."]}}